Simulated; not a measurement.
{"formula": "Au", "space_group": "R-3m", "property": "Mössbauer parameters", "of": {"nucleus": "197Au"}, "method": {"name": "r²SCAN", "program": "dft", "known_error": "Those of linear gold(I) were 11 to 38% too small, and those of square-planar gold(III) up to 1.9 mm/s off, most of all where the measured one is near zero."}, "notes": ["Spin–orbit coupling is left out, which can move the gradients at and beside Au. In our tests it moved some heavy elements' by next to nothing, and Bi's in Bi₂Se₃ by over half."], "caution": "Some of these results are doubtful; see the notes after them.", "values": {"sites": {"Au1": {"isomer_shift_mm_per_s": null, "quadrupole_splitting_mm_per_s": 0.08, "Vzz_1e21_V_per_m2": 0.79, "asymmetry": 0, "Vzz_axis": "along c"}, "Au2": {"isomer_shift_mm_per_s": null, "quadrupole_splitting_mm_per_s": 0.12, "Vzz_1e21_V_per_m2": 1.11, "asymmetry": 0, "Vzz_axis": "along c"}}}, "structure": {"cell": {"a": 2.9, "c": 21.702}, "sites": [["Au", "3a", 0, 0, 0], ["Au", "6c", 0, 0, 0.2224]], "relaxed_in": "r²SCAN", "starting_structure": "a calculated one from the Open Quantum Materials Database"}, "ground_state": {"method": "r²SCAN", "program": "dft", "energy_above_hull_meV_per_atom": 3, "magnetic_order": "none"}, "notes_on_the_results": {"notes": ["The parameters are for atoms at rest. Velocities are for the γ ray of 77.3 keV. The splitting has the sign of eQVzz, for the ground level's tabulated quadrupole moment Q of +547 mb (Stone, IAEA, INDC(NDS)-0833, 2021). A site's number counts its element's sites in the structure's order.", "At Au1 the isomer shift comes out as −0.91 mm/s.", "At Au1, a coarser mesh of k-points changes the quadrupole splitting by 0.01 mm/s.", "At Au2 the isomer shift comes out as −0.90 mm/s.", "At Au2, a coarser mesh of k-points changes the quadrupole splitting by 0.01 mm/s.", "By Löwdin's projections in the DFT code, Au1's d orbitals hold 9.78 electrons, and dxy + dx²−y² − (dxz + dyz)/2 − dz² is 0.00, with z along the axis of Vzz; Au2's d orbitals hold 9.78 electrons, and dxy + dx²−y² − (dxz + dyz)/2 − dz² is 0.00, with z along the axis of Vzz. These counts move charge from anions to cations, so they compare only between sites with like neighbours, and to about 0.03 electron. A positive imbalance makes Vzz more positive, but uneven p orbitals, which aren't counted, often outweigh it.", "The isomer shift is against a source in Pt, from the density at the nucleus by a straight line that is fitted to the measured shifts of 12 sites. It misses those by nearly a fifth of their range, so the shift isn't given as a value.", "The remaining notes are on the crystal's structure and ground state.", "r²SCAN puts another form of this element lower, and its energy above the hull is measured from that."]}, "run_times": {"this_property": ["r²SCAN single point with electric field gradients (3 atoms, 21,168 k-points): 2.3 min on 4 vCPUs (Intel Xeon).", "r²SCAN single point with electric field gradients on a coarser k-mesh as a check (3 atoms, 9,216 k-points): 33 s on 4 vCPUs (Intel Xeon).", "r²SCAN single point (3 atoms, 5,488 k-points): 14 s on 4 vCPUs (AMD EPYC).", "Together these used 12 vCPU-minutes."]}}